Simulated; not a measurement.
{"material": "amorphous TiO₂", "defect": "In in place of Ti", "method": "These results are calculated by density functional theory, in the hybrid HSE06 unless a key names another functional. The film is modelled by 6 periodic cells, with no surface, which were chosen from 8 for a low energy and a wide gap. First the learned potential PET-MAD-S 1.6 quenched them from the melt at about 50 K/ps, with springs to keep hot anions from pairing. r²SCAN then aged each by keeping whichever of over 100 local disturbances lowered it, and r²SCAN+rVV10 relaxed it to zero stress. Plain r²SCAN then relaxed its atoms once more. Each site is a random Ti atom of a cell. The film only relaxes about the defect, and isn't melted or annealed with it, so an impurity that was there during growth may be bonded otherwise. Our plane-wave PAW DFT code relaxed each charge at fixed volume and spin, first in r²SCAN (500 eV) from distorted starts and from the neighbouring charges' structures, and then in HSE06 (450 eV) from the best of those, at Γ. Spin–orbit coupling and zero-point motion are left out. Charged cells have Kumagai and Oba's correction, and vertical levels that of Gake et al., both in our own code, with the film's dielectric constants from perturbation theory in r²SCAN, at Γ in one to three of its cells.", "known_error": "In our tests, mostly on vacancies, H and main-group guests in oxides and nitrides, a site's thermodynamic level in HSE06 moved by 0.05 eV in VASP at the same structures (root mean square), by 0.2 in a cell four times as large, and by 0.2 with 60% more starts, which moved a mean of six sites by 0.1. Most hardly moved, and a few by 1 eV or more. Those starts moved HSE06's vertical levels by 0.4 eV, and formation energies in both HSE06 and r²SCAN by 0.2, apart from two sites in Si₃N₄. Where we compared them, HSE06's gaps of such cells lay from about 1.5 eV under measured ones (SiO₂ and AlN) to about 1 over (Nb₂O₅), so whether a level near an edge is in a real film's gap isn't settled.", "check_against_measurements": "In HSE06, eleven vertical levels in amorphous oxides were 0.9 eV from measured absorption, photoemission and detrapping energies (root mean square), which misses our bar of 0.6, though an absorption also has the attraction that these leave out. The error in a change was 1.2 eV, against 2.1 for predicting none. HSE06's thermodynamic levels in two silicate glasses failed against redox potentials in melts: under 80% of pairs were in order, and changes were worse than predicting none. A melt compensates each charge and these cells don't, and the errors follow the defect's charge, by about 1 eV for each unit.", "definitions": "A level is the Fermi level at which two relaxed charges are equal in energy, whatever barrier lies between them. A vertical level keeps the atoms of its first charge, and has no attraction between electron and hole. Each method's edges are its own highest filled and lowest empty levels of the same cell with nothing added. They can be tail states, and they and the film's own traps can lie on the miscoordinated atoms that a fast quench leaves. U is the level at which a charge gains an electron less that at which it loses one. It is given only at sites where every carrier is on or beside the defect, and the spin on the In changes in both steps with no bond between anions made or broken, so its mean needn't be the difference of the mean levels. A carrier counts as spread if under about half of it lies in a sphere of 15 atoms' volume. So small a cell can't hold a shallow, hydrogen-like state. A state with no unpaired electron is spin-restricted. Each method has its own state of each charge, which is the lowest that it found, except that one with a spread carrier has to be 0.7 eV lower to count, and one with a carrier trapped elsewhere 0.5 eV. Charges that weren't tried can be lower, as the film itself can trap further carriers. A bond is any contact within 0.45 Å of the covalent radii's sum that no third atom bridges at over 80°. Formation energies have the Fermi level at the method's own valence edge, and exchange atoms with tetragonal In and ω-Ti. They leave out what the glass itself gained, where undoing the defect shows a gain. If the In held all the change, its formal valence would be the charge plus 4. An atom's spin or share is that in its Voronoi cell.", "charges_tried": ["0", "−1", "−2", "−3"], "site": "6 of 6", "place_angstrom": [5.02, 10.27, 5.98], "bonds_of_the_Ti_that_was_there_in_r2scan": "O at 1.77, O at 1.90, O at 1.93, O at 2.00, O at 2.01, O at 2.20 Å", "the_host_cells_atoms_by_number_of_bonds_in_r2scan": {"O": {"2": 15, "3": 45, "4": 12}, "Ti": {"5": 8, "6": 23, "7": 5}}, "structure_before_relaxing_made_from_the_r2scan_host": {"lattice_angstrom": [[10.582, -0.169, -0.152], [-0.168, 10.951, 0.12], [-0.153, 0.122, 10.548]], "positions_angstrom": {"O1": [-0.01, 3.15, 8.22], "O2": [9.37, 5.27, 8.88], "O3": [4.66, -0.02, 1.69], "O4": [3.52, 3.83, 6.7], "O5": [1.16, 2.45, 2.52], "O6": [7.96, 3.39, 7.78], "O7": [9.93, 7.89, 6.51], "O8": [0.43, 7.26, 8.75], "O9": [1.83, 9.92, 9.15], "O10": [1.32, 9.81, 6.56], "O11": [4.61, 10.17, 10.16], "O12": [5.74, 5.97, 4.16], "O13": [5.62, 3.78, 8.56], "O14": [8.03, 3.57, 0.27], "O15": [0.67, 0.61, 4.63], "O16": [9.16, 1.46, 3.09], "O17": [7.42, 1.65, 5.21], "O18": [1.47, 5.74, 0.22], "O19": [4.72, 2.76, 0.78], "O20": [10.18, -0.33, 0.87], "O21": [1.76, 2.77, 5.14], "O22": [5.36, 8.09, 8.54], "O23": [0.26, 4.29, 3.61], "O24": [9.64, 9.71, 8.53], "O25": [5.68, 10.99, 4.35], "O26": [4.63, 3.5, 3.89], "O27": [6.1, 4.71, 1.46], "O28": [6.47, 1.17, 0.17], "O29": [2.71, 4.11, 1.88], "O30": [10.23, 8.82, 3.35], "O31": [8.55, 1.42, 9.38], "O32": [7.33, 10.29, 2.22], "O33": [3.77, 10.02, 7.43], "O34": [6.11, 7.77, 0.71], "O35": [7.59, 6.44, 2.45], "O36": [2.42, 8.8, 2.45], "O37": [0.41, 1.0, 9.59], "O38": [1.6, 11.02, 2.26], "O39": [7.51, 7.66, 5.13], "O40": [1.88, 4.78, 8.23], "O41": [8.64, 7.13, 0.03], "O42": [3.81, 5.35, 9.89], "O43": [2.73, 7.62, 7.74], "O44": [9.64, 6.5, 4.27], "O45": [8.19, 5.31, 6.35], "O46": [0.36, 5.3, 6.32], "O47": [4.0, 1.53, 8.75], "O48": [7.36, 9.68, 10.12], "O49": [9.75, 5.23, 1.09], "O50": [1.84, 1.57, 7.21], "O51": [6.51, 9.68, 6.74], "O52": [2.88, 5.04, 4.55], "O53": [3.11, 10.13, 4.9], "O54": [6.7, 5.86, 9.69], "O55": [5.56, 5.92, 6.8], "O56": [6.58, 1.99, 2.82], "O57": [8.51, 10.13, 4.84], "O58": [3.34, 1.38, 3.77], "O59": [4.65, 8.32, 5.73], "O60": [1.79, 7.45, 5.09], "O61": [7.66, 7.31, 7.89], "O62": [5.93, 3.48, 5.94], "O63": [0.57, 8.12, 0.8], "O64": [5.29, 8.68, 2.81], "O65": [2.96, 7.82, 10.3], "O66": [0.15, 3.09, 0.41], "O67": [2.66, 1.29, 0.13], "O68": [7.97, 4.11, 4.16], "O69": [9.87, 2.75, 5.64], "O70": [4.68, 1.25, 6.09], "O71": [1.31, 6.26, 2.64], "O72": [4.0, 6.35, 1.9], "Ti73": [6.78, 5.05, 8.0], "Ti74": [7.83, 5.43, 0.76], "Ti75": [2.17, 0.76, 5.47], "Ti76": [6.95, 7.91, 9.56], "Ti77": [10.16, 6.58, 10.28], "Ti78": [2.37, 7.3, 1.41], "Ti79": [5.65, 1.98, 4.56], "Ti80": [6.58, 2.72, 1.18], "Ti81": [0.74, 4.36, 1.75], "Ti82": [4.63, 4.91, 5.28], "Ti83": [11.09, 9.3, 1.92], "Ti84": [7.84, 5.87, 4.22], "Ti85": [0.95, 1.36, 0.87], "Ti86": [4.27, 4.63, 0.94], "Ti87": [-0.04, 2.32, 4.13], "Ti88": [3.79, 9.01, 8.99], "Ti89": [0.86, 6.01, 4.39], "Ti90": [7.78, 0.33, 3.63], "Ti91": [4.69, 2.73, 7.41], "Ti92": [8.13, 3.26, 5.85], "Ti93": [9.2, 3.14, 9.23], "Ti94": [3.24, 10.59, 3.04], "Ti95": [9.7, 6.07, 7.18], "Ti96": [6.29, 7.83, 6.63], "Ti97": [2.78, 3.29, 3.62], "Ti98": [9.21, 8.47, 4.88], "Ti99": [4.68, 1.02, -0.04], "Ti100": [2.35, 6.23, 9.11], "Ti101": [1.21, 3.59, 6.98], "Ti102": [0.48, 9.05, 8.02], "Ti103": [9.09, -0.21, 9.76], "Ti104": [2.06, 0.79, 8.9], "Ti105": [2.75, 8.54, 6.1], "Ti106": [5.65, 6.99, 2.47], "Ti107": [5.99, 9.63, 1.24], "In108": [5.02, 10.27, 5.98]}}, "gap_in_hse06_ev": 4.19, "gap_in_r2scan_ev": 2.93, "levels": [{"charges": "0/−1", "above_valence_edge_in_hse06_ev": 1.23, "below_conduction_edge_in_hse06_ev": 2.96, "above_valence_edge_in_r2scan_ev": 0.49, "notes_on_hse06": ["Here the spin changes on the atoms beside the In, and hardly on the In itself."]}, {"charges": "−1/−2", "above_valence_edge_in_hse06_ev": 3.51, "below_conduction_edge_in_hse06_ev": 0.67, "above_valence_edge_in_r2scan_ev": 3.4, "notes_on_hse06": ["Here a carrier lies mainly on the film's atoms beyond the defect's first neighbours at charge −2, in a trap that the film has anyway or that the defect made."]}, {"charges": "−2/−3", "above_valence_edge_in_hse06_ev": 3.89, "below_conduction_edge_in_hse06_ev": 0.29, "above_valence_edge_in_r2scan_ev": 2.31, "notes_on_hse06": ["Here a carrier lies mainly on the film's atoms beyond the defect's first neighbours at charge −2, in a trap that the film has anyway or that the defect made."]}], "vertical_levels": [{"from_charge": "0", "to_charge": "−1", "above_valence_edge_in_hse06_ev": 2.96, "below_conduction_edge_in_hse06_ev": 1.22}, {"from_charge": "−3", "to_charge": "−2", "above_valence_edge_in_hse06_ev": 1.73, "below_conduction_edge_in_hse06_ev": 2.46}], "states_in_hse06": [{"charge": "0", "unpaired_electrons": 1, "carriers": "on or beside the defect", "lowest_of_the_charges_tried_at_fermi_levels": "below 1.23 eV", "formation_energy_in_r2scan_ev": 7.05, "bonds_of_the_added_In": "O at 2.04, O at 2.06, O at 2.08, O at 2.12, O at 2.22, O at 2.43 Å", "atoms_with_most_spin": [{"atom": "O51", "spin": 0.89, "from_the_added_atom_angstrom": 2.1, "bonds": "Ti at 2.08, In at 2.08 Å"}, {"atom": "O22", "spin": 0.1, "from_the_added_atom_angstrom": 3.2, "bonds": "Ti at 1.92, Ti at 1.93, Ti at 2.06 Å"}], "other_minima": [{"uncorrected_energy_over_this_in_hse06_ev": 0.4, "unpaired_electrons": 1}], "unpaired_electrons_tried_in_either_method": [1], "starts": {"HSE06": 4, "r²SCAN": 11}, "largest_force_ev_per_angstrom": 0.032, "relaxed_positions_of_atoms_that_moved_over_0.15_angstrom": {"O25": [5.71, 11.12, 4.25], "O51": [6.84, 9.57, 7.03], "O61": [7.64, 7.15, 7.92], "O70": [4.6, 1.41, 6.03], "Ti96": [6.24, 7.61, 6.64], "In108": [5.17, 10.37, 6.07]}}, {"charge": "−1", "unpaired_electrons": 0, "lowest_of_the_charges_tried_at_fermi_levels": "above 1.23 eV and below 3.51 eV", "formation_energy_in_r2scan_ev": 7.54, "correction_included_in_hse06_ev": -0.01, "bonds_of_the_added_In": "O at 2.02, O at 2.04, O at 2.07, O at 2.11, O at 2.29, O at 2.43 Å", "other_minima": [{"uncorrected_energy_over_this_in_hse06_ev": 0.26, "unpaired_electrons": 0}], "unpaired_electrons_tried_in_either_method": [0], "starts": {"HSE06": 2, "r²SCAN": 10}, "largest_force_ev_per_angstrom": 0.039, "relaxed_positions_of_atoms_that_moved_over_0.15_angstrom": {"O25": [5.71, 11.13, 4.24], "O51": [6.78, 9.49, 6.89], "O70": [4.61, 1.41, 6.03], "In108": [5.17, 10.39, 6.07]}}, {"charge": "−2", "unpaired_electrons": 1, "carriers": "some trapped elsewhere in the film", "lowest_of_the_charges_tried_at_fermi_levels": "above 3.51 eV and below 3.89 eV", "formation_energy_in_r2scan_ev": 10.94, "correction_included_in_hse06_ev": 0.0, "bonds_of_the_added_In": "O at 2.02, O at 2.04, O at 2.06, O at 2.11, O at 2.28, O at 2.43 Å", "atoms_with_most_spin": [{"atom": "Ti101", "spin": 0.83, "from_the_added_atom_angstrom": 5.9, "bonds": "O at 1.92, O at 1.98, O at 2.05, O at 2.10, O at 2.20, O at 2.23, O at 2.36 Å"}], "other_minima": [{"uncorrected_energy_over_this_in_hse06_ev": 0.93, "unpaired_electrons": 1, "carriers": "on or beside the defect"}], "unpaired_electrons_tried_in_either_method": [1], "starts": {"HSE06": 2, "r²SCAN": 13}, "largest_force_ev_per_angstrom": 0.021, "relaxed_positions_of_atoms_that_moved_over_0.15_angstrom": {"O25": [5.71, 11.12, 4.23], "O51": [6.78, 9.48, 6.91], "O59": [4.65, 8.18, 5.79], "O61": [7.63, 7.16, 7.93], "O70": [4.6, 1.4, 6.02], "Ti89": [1.01, 6.01, 4.42], "In108": [5.19, 10.38, 6.06]}}, {"charge": "−3", "unpaired_electrons": 0, "carriers": "on or beside the defect", "lowest_of_the_charges_tried_at_fermi_levels": "above 3.89 eV", "formation_energy_in_r2scan_ev": 13.25, "correction_included_in_hse06_ev": 0.03, "bonds_of_the_added_In": "O at 2.11, Ti at 3.02 Å", "other_minima": [{"uncorrected_energy_over_this_in_hse06_ev": -0.33, "unpaired_electrons": 2, "carriers": "some trapped elsewhere in the film"}, {"uncorrected_energy_over_this_in_hse06_ev": 0.85, "unpaired_electrons": 0, "carriers": "some trapped elsewhere in the film"}], "unpaired_electrons_tried_in_either_method": [0, 2], "starts": {"HSE06": 4, "r²SCAN": 29}, "largest_force_ev_per_angstrom": 0.021, "relaxed_positions_of_atoms_that_moved_over_0.15_angstrom": {"O3": [4.65, -0.17, 1.49], "O4": [3.4, 3.93, 6.75], "O10": [1.34, 10.0, 6.64], "O11": [4.76, 10.16, 9.99], "O13": [5.48, 3.66, 8.59], "O17": [7.17, 1.54, 5.17], "O25": [5.36, 11.09, 4.03], "O32": [7.25, 10.37, 2.07], "O33": [3.88, 9.85, 7.36], "O48": [7.47, 9.62, 9.99], "O51": [6.68, 9.5, 6.69], "O53": [2.93, 10.13, 4.82], "O57": [8.34, 10.04, 4.63], "O58": [3.38, 1.51, 3.58], "O59": [4.58, 7.9, 5.64], "O61": [7.82, 7.28, 7.84], "O64": [5.39, 8.6, 2.73], "O69": [9.67, 2.63, 5.6], "O70": [4.2, 1.43, 5.94], "Ti73": [6.64, 4.84, 8.0], "Ti76": [7.02, 7.84, 9.43], "Ti79": [5.35, 1.88, 4.52], "Ti83": [11.24, 9.32, 2.02], "Ti89": [1.01, 6.11, 4.48], "Ti90": [7.61, 0.34, 3.57], "Ti91": [4.49, 2.7, 7.35], "Ti92": [8.0, 3.18, 5.81], "Ti94": [3.51, 10.75, 3.18], "Ti95": [9.5, 6.13, 7.25], "Ti97": [2.67, 3.4, 3.68], "Ti101": [1.25, 3.77, 6.99], "Ti105": [3.05, 8.65, 6.06], "In108": [6.23, 11.31, 7.67]}}]}